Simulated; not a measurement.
{"formula": "YZrNi2", "space_group": "P2_1/m", "property": "relaxed structure and formation energy", "method": {"name": "r²SCAN", "program": "dft", "known_error": "On alloys and other crystals with few anions or none in our tests, it missed measured formation enthalpies by 0.05 eV per atom and volumes by 1.5% on average. Its competing phases and elements may have used any of our builds. Put on one zero, their energies agreed within 0.13 meV per atom in nine of ten, but about one magnetic run in fifty ended in another state."}, "notes": ["A learned potential took the relaxation's first steps, and DFT finished it. No distortion of lower symmetry was looked for, except any that an order of spins or orbitals brings, so the crystal may be unstable against one.", "The hull is built from a list of measured and predicted phases of these elements, in the same method. Most of those were relaxed by a learned potential and then loosely by DFT, which in a few left the potential's cell as it was.", "In our tests the cohesive energies of 22 transition metals missed by 0.4 eV per atom on average, and a compound carries its elements' errors in proportion.", "The states at the Fermi level are averaged over about 0.1 eV.", "A label such as Ni1 counts that element's sites, in the structure's order.", "The formation energy is relative to hcp Y (ferromagnetic in r²SCAN, unlike the real metal; the moments lower that metal by about 40 meV per Y atom), ω-Zr (lower in r²SCAN than its usual form) and ferromagnetic fcc Ni.", "Our list of phases has no other structure of this formula, so none was compared."], "values": {"formation_energy_eV_per_atom": -0.408, "energy_above_hull_meV_per_atom": 7, "cohesive_energy_eV_per_atom": 5.19, "band_gap_eV": 0.0, "states_at_fermi_level_per_eV_per_atom": 0.68, "unenhanced_sommerfeld_coefficient_mJ_per_K2_per_mol_of_atoms": 1.6, "density_g_per_cm3": 6.78, "volume_Å3_per_atom": 18.2, "magnetic_order": "none", "dimensions_of_bonding": 3, "is_polar": false, "nearest_neighbours_Å": {"Zr–Ni": 2.57, "Ni–Ni": 2.62, "Y–Ni": 2.8}, "neighbours": {"Y": "7 Ni at 2.80 to 3.04 Å, 4 Y (2 at 3.42 and 2 at 3.53 Å) and 4 Zr (1 at 3.43, 2 at 3.54 and 1 at 3.59 Å)", "Zr": "7 Ni at 2.57 to 2.71 Å, 4 Zr (2 at 3.41 and 2 at 3.48 Å) and 4 Y (1 at 3.43, 2 at 3.54 and 1 at 3.59 Å)", "Ni1": "3 Zr (1 at 2.57 and 2 at 2.69 Å), 3 Ni (2 at 2.62 and 1 at 2.99 Å) and 4 Y (1 at 2.80, 1 at 2.85 and 2 at 3.04 Å)", "Ni2": "3 Ni (2 at 2.62 and 1 at 2.99 Å), 4 Zr (1 at 2.63, 2 at 2.66 and 1 at 2.71 Å) and 3 Y (2 at 2.95 and 1 at 2.96 Å)"}, "lowest_mixture_of_other_formulas": [{"formula": "YNi", "space_group": "Pnma", "share_of_atoms": 0.5, "formation_energy_eV_per_atom": -0.374, "structure_is_from": "the Materials Project"}, {"formula": "ZrNi", "space_group": "Cmcm", "share_of_atoms": 0.5, "formation_energy_eV_per_atom": -0.456, "structure_is_from": "the Materials Project"}], "energy_above_that_mixture_meV_per_atom": 7}, "structure": {"cell": {"a": 5.126, "b": 4.277, "c": 7.016, "beta": 108.77}, "sites": [["Y", "2e", 0.2255, 0.25, 0.4269], ["Zr", "2e", 0.2173, 0.25, 0.9366], ["Ni", "2e", 0.6521, 0.25, 0.2483], ["Ni", "2e", 0.6593, 0.25, 0.8245]], "relaxed_in": "r²SCAN", "before_relaxation": {"source": "a calculated one from the Alexandria database", "space_group": "P2_1/m", "cell": {"a": 5.179, "b": 4.296, "c": 7.037, "beta": 108.65}, "sites": [["Y", "2e", 0.2237, 0.25, 0.4267], ["Zr", "2e", 0.2173, 0.25, 0.9359], ["Ni", "2e", 0.6524, 0.25, 0.2523], ["Ni", "2e", 0.6608, 0.25, 0.8215]]}}, "notes_on_the_results": {"notes": ["The relaxed crystal is itself among the listed phases, one from Alexandria.", "No lower state came from starting with parallel or opposed spins."]}, "run_times": {"relaxation_and_ground_state": ["The learned potential PET-OMat, first guess at the structure, which DFT may not use (8 atoms): 8 s on 4 vCPUs (Intel Xeon).", "r²SCAN single point, 10 runs (8 atoms): from 6 s (240 k-points, light settings) to 53 s (216 k-points, spin-polarised, light settings) on 4 vCPUs, summing to 3.6 min.", "r²SCAN single point, 4 runs (16 atoms, 120 k-points, spin-polarised, light settings): 11 to 20 s each on 16 vCPUs, summing to 63 s.", "r²SCAN relaxation (8 atoms, 270 k-points, 5 steps): 32 s on 4 vCPUs (Intel Xeon 6975P-C).", "r²SCAN single point with band energies (8 atoms, 288 k-points, bands at 420 k-points): 34 s on 4 vCPUs (Intel Xeon 6975P-C).", "Together these used 36 vCPU-minutes."]}}